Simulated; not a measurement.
{"formula": "SmScO3", "space_group": "Pnma", "property": "the band gap in LAK, TASK, mTASK or HLE17, semilocal stand-ins for a hybrid", "method": {"name": "a meta-GGA made for gaps, starting from the crystal as relaxed in r²SCAN", "program": "VASP 6.6.1", "settings": {"functional": "mTASK"}, "run_in": "mTASK", "in_general": "Each meta-GGA is self-consistent on the ground state's structure and magnetic order, without spin–orbit coupling. In our tests against measured gaps, mean errors for s–p semiconductors and wide-gap insulators were: TASK +0.1 and −0.5 eV, mTASK +0.4 and +0.5, LAK −0.2 and −2.4, HLE17 −0.3 and −1.7, and r²SCAN −0.6 and −2.5. All were low for oxides with empty d shells, and TASK averaged −0.7 in oxides and fluorides. VASP gives the levels, and our own scripts find the band edges. Any check in GPAW calls Libxc through a wrapper of our own for LAK and HLE17, and makes some of its PAW files afresh.", "caveats": ["Our PAW files hold the 4f electrons of Sm in the core, as those of a trivalent ion, so its 4f moments and levels are left out unless a method treats that shell by name."]}, "structure": {"cell": {"a": 5.774, "b": 7.966, "c": 5.513}, "sites": [["Sm", "4c", 0.0603, 0.25, 0.4825], ["Sc", "4a", 0, 0, 0], ["O", "4c", 0.4542, 0.25, 0.6167], ["O", "8d", 0.1971, 0.5612, 0.6952]], "relaxed_in": "r²SCAN", "starting_structure": "a measured one from the Crystallography Open Database"}, "values": {"band_gap_in_mTASK_in_eV": 6.0, "excess_of_the_least_direct_gap_over_the_band_gap_in_mTASK_in_eV": 0}, "notes_on_the_results": {"notes": ["Band gap in mTASK, by VASP, on the structure that r²SCAN gave: 6.00 eV, direct, at Γ.", "Band gap in r²SCAN itself, by our DFT code in the ground state: 4.99 eV, direct, at Γ."]}, "run_times": {"this_calculation": ["VASP, mTASK ground state and band-edge search (20 atoms, 36 k-points): 9.0 min on 16 vCPUs (AMD EPYC)."]}}